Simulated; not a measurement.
{"formula": "Nb6NiCu", "space_group": "I4/mmm", "property": "orbital make-up of the electronic states", "method": {"name": "r²SCAN, with Löwdin's projections of the states", "program": "our DFT code", "known_error": "In our tests on 61 crystals, our DFT code and VASP agreed within 0.05 eV on a centre and 1 point on a share nine times in ten, but another choice of orbitals often changes a share by 10 to 60% of itself, and typically moves a centre by 0.1 eV, or by 0.3 for an early metal's d and 0.7 for a metal's p."}, "notes": ["Our DFT code projects the states on free atoms' orbitals, made orthogonal by Löwdin's method, and our own script averages over energy, so counts and shares are approximate.", "A shell's centre is the mean energy of the middle 80% of its filled states, over all its element's atoms, and its marks are the means around their 10% and 90% points. Its count includes its share of the bonds, so a formally empty shell has one too.", "Energies are from the Fermi level, and states are counted down to −12 eV, or −17 for Nb 4d. A shell may have gaps between its marks, so its centre is a mean and needn't be a level. Weight in a distant band can pull a mark far out, and the centre too.", "Densities of states are of both spins, and are converged to about 5%, except beside narrow peaks and in dips. Those at the Fermi level are averaged over about 0.1 eV, so beside a steep edge they take in its tail.", "The rest of the states lies in shells that aren't named, such as most elements' outer s, or in no orbital, as between the atoms. Most metals' empty p shells aren't projected on, so their neighbours' counts and shares take in part of that weight."], "caution": "The crystal's structure or ground state is in some doubt; see the notes after the results.", "values": {"filled_shells": {"Nb 4d": {"electrons_per_atom": 4.3, "centre_eV": -2.0, "lower_mark_eV": -4.0, "upper_mark_eV": -0.5}, "Ni 3d": {"electrons_per_atom": 8.7, "centre_eV": -2.09, "lower_mark_eV": -3.2, "upper_mark_eV": -0.8}, "Cu 3d": {"electrons_per_atom": 9.6, "centre_eV": -3.46, "lower_mark_eV": -4.0, "upper_mark_eV": -2.0}}, "states_at_the_fermi_level_per_eV_per_atom": 0.99, "mean_states_per_eV_per_atom_in_ranges_from_the_fermi_level": {"−1.5 to 0 eV": 1.2, "−0.3 to 0 eV": 0.97, "0 to 0.3 eV": 0.97, "0 to 1.5 eV": 0.8}, "shares_at_the_fermi_level_percent": {"Nb 4d": 74, "Ni 3d": 11, "Cu 3d": 3, "the rest": 12}, "states_at_the_fermi_level_per_eV_per_atom_of_its_element": {"Nb 4d": 0.98, "Ni 3d": 0.89, "Cu 3d": 0.21}}, "structure": {"cell": {"a": 4.665, "c": 12.006}, "sites": [["Nb", "4e", 0, 0, 0.251], ["Nb", "8g", 0, 0.5, 0.1204], ["Ni", "2a", 0, 0, 0], ["Cu", "2b", 0, 0, 0.5]], "relaxed_in": "r²SCAN", "starting_structure": "a calculated one from the Alexandria database"}, "ground_state": {"method": "r²SCAN", "program": "our DFT code", "energy_above_hull_meV_per_atom": 95, "magnetic_order": "antiferromagnetic", "kind_of_order_is_decided_in_this_method": false}, "notes_on_the_results": {"notes": ["Within 1.5 eV of the Fermi level the density of states, per eV and atom and averaged over about 0.1 eV, is highest (1.64) at the lower end of that range. Within 1.5 eV of the Fermi level it is lowest (0.38) at +0.70 eV.", "The remaining notes are on the crystal's structure and ground state.", "The magnetic order is undecided, since the lowest states are too close to rank with confidence. Only some starts reach its moments, and DFT often gives such a metal moments that the real one lacks, so this one's may not be real."]}, "run_times": {"this_property": ["Our DFT code, r²SCAN single point with density of states, 2 runs (16 atoms, 1,176-point k-mesh for the density of states, spin-polarised): 54 s (192 k-points) and 57 s (720 k-points) on 16 vCPUs (AMD EPYC)."]}}